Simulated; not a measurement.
{"formula": "Ba(OH)I·4H2O", "space_group": "P-1", "property": "spin–orbit splittings at the band edges", "method": {"name": "r²SCAN with spin–orbit coupling", "program": "dft", "known_error": "In our tests on 11 semiconductors with no atom heavier than tellurium, r²SCAN's split-off energies were typically 5% under the measured ones (in Carrier and Wei, arXiv:cond-mat/0403409), while its gaps are usually too narrow, and its spin splittings have had only one test against measurement (Sakano et al., arXiv:1205.3005)."}, "notes": ["The bands, and so the gap, were made self-consistent with spin–orbit coupling, with no atom moved.", "The crystal has an inversion, which with time reversal keeps every level twofold, so no band's spins are split.", "The remaining notes are on the crystal's structure and ground state.", "The gap in r²SCAN+rVV10 is typically 20 to 30% too narrow, by our tests.", "With spin–orbit coupling a gap in r²SCAN+rVV10 is usually too narrow, so it needn't be nearer the real one than the gap without."], "values": {"r²SCAN_gap_without_the_coupling_eV": 4.22, "r²SCAN_gap_with_the_coupling_eV": 4.06, "valence_top_at": "Γ", "conduction_bottom_at": "Γ", "valence_spin_splitting_meV": 0, "valence_spin_splitting_coefficient_α_eV_Å": 0, "conduction_spin_splitting_meV": 0, "conduction_spin_splitting_coefficient_α_eV_Å": 0}, "structure": {"cell": {"a": 6.23, "b": 8.002, "c": 8.017, "alpha": 90.59, "beta": 107.17, "gamma": 90.56}, "sites": [["Ba", "2i", 0.1742, 0.0402, 0.2804], ["O", "2i", 0.159, 0.8455, 0.571], ["O", "2i", 0.1859, 0.8377, 0.9948], ["O", "2i", 0.2118, 0.1741, 0.8356], ["O", "2i", 0.4423, 0.1636, 0.603], ["O", "2i", 0.4921, 0.1821, 0.1502], ["H", "2i", 0.1297, 0.7301, 0.5309], ["H", "2i", 0.1476, 0.2856, 0.8231], ["H", "2i", 0.1609, 0.7239, 0.0264], ["H", "2i", 0.297, 0.8395, 0.6757], ["H", "2i", 0.3156, 0.8293, 0.9426], ["H", "2i", 0.3226, 0.1723, 0.9574], ["H", "2i", 0.3596, 0.1678, 0.6916], ["H", "2i", 0.4712, 0.2998, 0.1698], ["H", "2i", 0.5035, 0.276, 0.6033], ["I", "2i", 0.1667, 0.4978, 0.2855]], "relaxed_in": "r²SCAN+rVV10", "starting_structure": "a measured one from the Crystallography Open Database"}, "ground_state": {"method": "r²SCAN+rVV10", "program": "dft", "energy_above_hull_meV_per_atom": 0, "magnetic_order": "none"}, "notes_on_the_results": {"notes": ["Without the coupling, neither edge is a threefold level that lies clear of the other bands, so no split-off energy is given."]}, "run_times": {"this_property": ["r²SCAN single point, 2 runs (32 atoms): 7 s (24 k-points) and 15 s (120 k-points) on 16 vCPUs (AMD EPYC).", "r²SCAN single point with band energies, 3 runs (32 atoms, 24 k-points): from 8 s (bands at 15 k-points) to 15 s (bands at 102 k-points) on 16 vCPUs (AMD EPYC), summing to 34 s.", "r²SCAN+SOC single point with band energies (32 atoms, 24 k-points, with a search for the band edges over many further k-points): 22 s on 16 vCPUs (AMD EPYC).", "Together these used 21 vCPU-minutes."]}}